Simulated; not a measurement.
{"formula": "AgPu(PO4)2", "space_group": "P-1", "property": "relaxed structure and formation energy", "method": {"name": "r²SCAN+U (U = 1 eV on Pu)", "program": "dft", "known_error": "On 18 oxides and halides of Np and Pu in our tests, each left out of the fit of its elements' energies, it missed measured formation enthalpies by 0.04 eV per atom on average, but, partly against estimated enthalpies, it put some halides 0.05 to 0.27 too low."}, "notes": ["The values with spin–orbit coupling rest on a further run, with no atom moved and the spins started along c. All the others leave it out.", "The hull is built from a list of measured and predicted phases of these elements, in the same method. Most of those were relaxed by a learned potential and then loosely by DFT, which in a few left the potential's cell as it was.", "The energies of the metals with a U, and of O₂, F₂ and Cl₂, each have a shift that is fitted to measured formation enthalpies.", "The density takes Pu's mass number as 244.", "A label such as O1 counts that element's sites, in the structure's order.", "The formation energy is relative to fcc Ag, Pu's fitted energy, black P (measured enthalpies usually start from red P or else from white P, which lies higher) and O₂'s fitted energy.", "Our list of phases has no other structure of this formula, so none was compared.", "The moments on plutonium are the spins alone, without the orbital moment, which opposes the spin and is usually as large or larger. The real moments on plutonium, and their order, may be quite different, or they may vanish.", "Plutonium has no stable isotope, so this crystal is radioactive.", "Its gap is called direct or indirect in the zone of the magnetic cell, which is twice as large as the crystal's primitive cell and folds its bands.", "The formation energy isn't corrected for spin–orbit coupling.", "r²SCAN+U can choose the wrong magnetic order, or give one to a crystal that really has none."], "caution": "Some of these results are doubtful; see the notes after them.", "structure": {"cell": {"a": 4.73, "b": 5.516, "c": 7.552, "alpha": 79.02, "beta": 87.06, "gamma": 65.69}, "sites": [["Ag", "1a", 0, 0, 0], ["Pu", "1b", 0, 0, 0.5], ["P", "2i", 0.3606, 0.3129, 0.7376], ["O", "2i", 0.229, 0.2529, 0.9188], ["O", "2i", 0.2659, 0.2117, 0.5838], ["O", "2i", 0.2747, 0.8374, 0.2537], ["O", "2i", 0.2756, 0.6187, 0.6834]], "relaxed_in": "r²SCAN+U (U = 1 eV on Pu)", "before_relaxation": {"source": "a calculated one from the Alexandria database", "space_group": "C2/m", "cell": {"a": 8.978, "b": 5.631, "c": 8.16, "beta": 99.91}, "sites": [["Ag", "2a", 0, 0, 0], ["Pu", "2c", 0, 0, 0.5], ["P", "4i", 0.318, 0, 0.2842], ["O", "4i", 0.2134, 0, 0.4205], ["O", "4i", 0.2317, 0, 0.1089], ["O", "8j", 0.0779, 0.2761, 0.6819]]}}, "values": {"formation_energy_eV_per_atom": -2.387, "energy_above_hull_meV_per_atom": 35, "band_gap_eV": 0.94, "gap_is_direct": false, "least_direct_gap_eV": 1.0, "density_g_per_cm3": 5.11, "volume_Å3_per_atom": 14.68, "magnetic_order": "antiferromagnetic", "kind_of_order_is_decided_in_this_method": true, "net_moment_μB_per_formula_unit": 0.0, "band_gap_with_spin_orbit_eV": 0.92, "dimensions_of_bonding": 3, "is_polar": false, "nearest_neighbours_Å": {"P–O": 1.51, "Ag–O": 2.08, "Pu–O": 2.2}, "neighbours": {"Ag": "4 O (2 at 2.08 and 2 at 2.19 Å) [AgO₄ square]", "Pu": "6 O (2 at 2.20, 2 at 2.22 and 2 at 2.32 Å) [PuO₆ octahedron, angles 78 to 102°]", "P": "4 O (1 at 1.51, 2 at 1.54 and 1 at 1.58 Å)", "O1": "1 P at 1.51 Å and 1 Ag at 2.08 Å (P–O–Ag 129°)", "O2 and O4": "1 P at 1.54 Å and 1 Pu at 2.20 to 2.22 Å", "O3": "1 P at 1.58 Å, 1 Ag at 2.19 Å and 1 Pu at 2.32 Å"}, "shortest_distances_of_other_pairs_Å": {"Ag–Pu": 3.78}, "lowest_mixture_of_other_formulas": [{"formula": "PuP2O7", "space_group": "P2_12_12_1", "share_of_atoms": 0.417, "formation_energy_eV_per_atom": -2.826, "structure_is_by_analogy": true}, {"formula": "Ag2PO4", "space_group": "Fddd", "share_of_atoms": 0.292, "formation_energy_eV_per_atom": -1.42, "structure_is_by_analogy": true}, {"formula": "PuO(PO4)", "space_group": "P-1", "share_of_atoms": 0.292, "formation_energy_eV_per_atom": -2.845, "structure_is_by_analogy": true}], "energy_above_that_mixture_meV_per_atom": 35}, "notes_on_the_results": {"notes": ["DFT reaches this structure both by itself and after a learned potential has taken the relaxation's first steps. No distortion of lower symmetry was looked for, except any that an order of spins or orbitals brings, so the crystal may be unstable against one.", "The crystal's relaxation began in space group C2/m with 12 atoms in the primitive cell, and didn't keep that symmetry.", "Through its 4 O, Ag shares corners with 2 Pu and 4 P. Through its 6 O, Pu shares corners with 2 Ag and 6 P. Through its 4 O, P shares corners with 2 Ag and 3 Pu.", "Against the structure on which the magnetic orders were first compared, the lowest one's relaxation strains the crystal by up to 11.5% and shifts atoms by up to 0.39 Å.", "Occupations of the f shells' natural orbitals, out of 1 for each spin, with U = 1 eV on Pu: Pu, majority 0.99 × 4, 0.16, 0.15, 0.06 and minority 0.12, 0.11, 0.08, 0.04 × 2, 0.03, 0.01. These 5f orbitals are found without spin–orbit coupling, which would mix them, so the real states are combinations of them.", "The electrons with a U may settle in several states, and this is the lowest that a search found in this cell. The orbitals with a U have less symmetry than the starting structure, and the atoms were free to follow. An order of f orbitals can distort a crystal far more here than it really does.", "The crystal has moments on Ag, which has no U, and in our tests on such compounds the gap in r²SCAN+U was typically a third of HSE06's."]}, "run_times": {"relaxation_and_ground_state": ["The learned potential PET-OMat, first guess at the structure, which DFT may not use (12 atoms): 12 s on 4 vCPUs (AMD EPYC).", "r²SCAN+U single point, 18 runs (spin-polarised): from 35 s (24 atoms, 16 k-points, light settings) to 5.8 min (12 atoms, 108 k-points, light settings) on 4 vCPUs (Intel Xeon), summing to 30 min.", "r²SCAN+U single point, 45 runs (spin-polarised): from 16 s (12 atoms, 80 k-points, light settings) to 12 min (48 atoms, 32 k-points, light settings) on 16 vCPUs (Intel Xeon), summing to 1.8 h.", "r²SCAN+U search for the lowest filling of the orbitals, 4 runs (spin-polarised, light settings): from 35 s to 4.1 min (both of those: 12 atoms, 18 k-points) on 4 vCPUs (Intel Xeon), summing to 9.4 min.", "r²SCAN+U relaxation, 13 runs (spin-polarised): from 84 s (12 atoms, 96 k-points, 6 steps) to 21 min (24 atoms, 60 k-points, 30 steps) on 16 vCPUs, summing to 82 min.", "r²SCAN+U relaxation (24 atoms, 64 k-points, spin-polarised, 22 steps): 54 min on 32 vCPUs (Intel Xeon).", "r²SCAN+U relaxation, with its SCF unconverged (24 atoms, 64 k-points, spin-polarised): 5.3 min on 16 vCPUs (Intel Xeon).", "r²SCAN+U relaxation, unconverged (12 atoms, 120 k-points, spin-polarised, 30 steps): 14 min on 16 vCPUs (Intel Xeon).", "r²SCAN+U single point with band energies, 3 runs (24 atoms, spin-polarised): from 47 s (36 k-points, bands at 13 k-points) to 3.7 min (120 k-points, bands at 216 k-points) on 16 vCPUs, summing to 6.5 min.", "r²SCAN+U+SOC single point with band energies (24 atoms, 36 k-points, bands at 13 k-points): 10 min on 16 vCPUs (Intel Xeon).", "Together these used 91 vCPU-hours."]}}